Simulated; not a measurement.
{"formula": "FeRuIr2", "space_group": "P4/mmm", "property": "Mössbauer parameters", "of": {"nucleus": "99Ru"}, "method": {"name": "r²SCAN", "program": "dft", "known_error": "In our tests its isomer shifts missed 11 measured ones by 0.06 mm/s on average, of a range of 1.9."}, "notes": ["The parameters are for atoms at rest. Velocities are for the γ ray of 89.4 keV. The coupling is eQVzz, for the excited level's tabulated quadrupole moment Q of +231 mb (Stone, IAEA, INDC(NDS)-0833, 2021).", "The hyperfine field rests on the calculated magnetic order, leaves out its orbital and dipolar parts, which can be as large, and isn't given as a value. In our tests on two oxides, with parallel spins, it was 0.9 and 2.9 times the measured one.", "The isomer shift is against Ru metal, from the density at the nucleus by a straight line that is fitted to the measured shifts of 11 sites. Four of those are complex ions, which we calculated in salts of our own choice. We haven't compared this nucleus's calculated couplings with measured ones.", "Spin–orbit coupling is left out, which can move the gradients at and beside Ir. In our tests it moved some heavy elements' by next to nothing, and Bi's in Bi₂Se₃ by over half.", "The gradients are those of the magnetic state, whose order, uneven filling of the orbitals or slight distortion can give a site a gradient or an asymmetry that the structure's symmetry forbids.", "The remaining notes are on the crystal's structure and ground state.", "r²SCAN puts the magnetic metals Cr, Fe and Co too low in energy beside many of their compounds, so one that has been made can seem unstable, most of all where that element is among its competing phases.", "r²SCAN can give a metal moments that are too large, or that the real one lacks, and can choose the wrong order."], "values": {"sites": {"Ru": {"isomer_shift_mm_per_s": -0.13, "quadrupole_coupling_mm_per_s": -0.16, "Vzz_1e21_V_per_m2": -2.11, "asymmetry": 0, "Vzz_axis": "along c", "contact_hyperfine_field_T": null}}}, "structure": {"cell": {"a": 2.71, "c": 7.373}, "sites": [["Fe", "1a", 0, 0, 0], ["Ru", "1b", 0, 0, 0.5], ["Ir", "2h", 0.5, 0.5, 0.2443]], "relaxed_in": "r²SCAN", "starting_structure": "a calculated one from the Alexandria database"}, "ground_state": {"method": "r²SCAN", "program": "dft", "energy_above_hull_meV_per_atom": 47, "magnetic_order": "antiferromagnetic"}, "notes_on_the_results": {"notes": ["At Ru the calculation gives a contact hyperfine field of zero.", "By Löwdin's projections, Ru's d orbitals hold 7.21 electrons, and dxy + dx²−y² − (dxz + dyz)/2 − dz² is −0.01, with z along the axis of Vzz. These counts move charge from anions to cations, so they compare only between sites with like neighbours, and to about 0.03 electron. A positive imbalance makes Vzz more positive, but uneven p orbitals, which aren't counted, often outweigh it."]}, "run_times": {"this_property": ["r²SCAN single point with electric field gradients, 2 runs (8 atoms, spin-polarised): 18 s (1,728 k-points) and 43 s (3,888 k-points) on 16 vCPUs (AMD EPYC).", "r²SCAN single point (8 atoms, 800 k-points, spin-polarised): 38 s on 4 vCPUs (AMD EPYC).", "Together these used 19 vCPU-minutes."]}}